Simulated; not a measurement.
{"formula": "La2Ni5Zn5", "space_group": "Pmmm", "property": "orbital make-up of the electronic states", "method": {"name": "r²SCAN, with Löwdin's projections of the states", "program": "our DFT code", "known_error": "In our tests on 61 crystals, our DFT code and VASP agreed within 0.05 eV on a centre and 1 point on a share nine times in ten, but another choice of orbitals often changes a share by 10 to 60% of itself, and typically moves a centre by 0.1 eV, or by 0.3 for an early metal's d and 0.7 for a metal's p."}, "notes": ["Our DFT code projects the states on free atoms' orbitals, made orthogonal by Löwdin's method, and our own script averages over energy, so counts and shares are approximate.", "A shell's centre is the mean energy of the middle 80% of its filled states, over all its element's atoms, and its marks are the means around their 10% and 90% points. Its count includes its share of the bonds, so a formally empty shell has one too.", "In our tests against measurement (in arXiv:1505.05245 and arXiv:2007.11150), r²SCAN put the d states of Zn and Cd 1.6 to 3.2 eV too high.", "Energies are from the Fermi level, and states are counted down to −12 eV, or −17 for La 5d and Zn 3d. A shell may have gaps between its marks, so its centre is a mean and needn't be a level. Weight in a distant band can pull a mark far out, and the centre too.", "Densities of states are of both spins, and are converged to about 5%, except beside narrow peaks and in dips. Those at the Fermi level are averaged over about 0.1 eV, so beside a steep edge they take in its tail.", "The rest of the states lies in shells that aren't named, such as most elements' outer s, or in no orbital, as between the atoms. Most metals' empty p shells aren't projected on, so their neighbours' counts and shares take in part of that weight.", "The d shell of La is wide enough to take in part of the neighbours' states, so its weight in the filled states and at the Fermi level can be too high.", "The f shell of La is empty in the free atom, so its count is mixed in from other states, and its weight in the filled states and at the Fermi level depends much on the projection."], "values": {"filled_shells": {"La 5d": {"electrons_per_atom": 2.7, "centre_eV": -2.71, "lower_mark_eV": -6.5, "upper_mark_eV": -0.4}, "La 4f": {"electrons_per_atom": 0.2, "centre_eV": -1.8, "lower_mark_eV": -4.9, "upper_mark_eV": -0.3}, "Ni 3d": {"electrons_per_atom": 9.0, "centre_eV": -1.78, "lower_mark_eV": -2.9, "upper_mark_eV": -0.9}, "Zn 3d": {"electrons_per_atom": 9.9, "centre_eV": -7.52, "lower_mark_eV": -8.0, "upper_mark_eV": -7.1}}, "states_at_the_fermi_level_per_eV_per_atom": 0.58, "mean_states_per_eV_per_atom_in_ranges_from_the_fermi_level": {"−1.5 to 0 eV": 1.12, "−0.3 to 0 eV": 0.59, "0 to 0.3 eV": 0.6, "0 to 1.5 eV": 0.61}, "shares_at_the_fermi_level_percent": {"Ni 3d": 40, "La 5d": 25, "La 4f": 2, "Zn 3d": 1, "the rest": 31}, "states_at_the_fermi_level_per_eV_per_atom_of_its_element": {"La 5d": 0.88, "La 4f": 0.087, "Ni 3d": 0.55, "Zn 3d": 0.017}}, "structure": {"cell": {"a": 3.923, "b": 5.261, "c": 9.109}, "sites": [["La", "1a", 0, 0, 0], ["La", "1g", 0, 0.5, 0.5], ["Ni", "1d", 0.5, 0, 0.5], ["Ni", "4v", 0.5, 0.2469, 0.2515], ["Zn", "1f", 0.5, 0.5, 0], ["Zn", "2q", 0, 0, 0.3336], ["Zn", "2r", 0, 0.5, 0.1755]], "relaxed_in": "r²SCAN", "starting_structure": "a calculated one from the Alexandria database"}, "ground_state": {"method": "r²SCAN", "program": "our DFT code", "energy_above_hull_meV_per_atom": 51, "magnetic_order": "none"}, "notes_on_the_results": {"notes": ["Within 1.5 eV of the Fermi level the density of states, per eV and atom and averaged over about 0.1 eV, is highest (2.10) at −1.25 eV. It stays above half of that from −2.68 to −0.88 eV, which reaches beyond those 1.5 eV. Within 1.5 eV of the Fermi level it is lowest (0.45) at −0.40 eV.", "The remaining notes are on the crystal's structure and ground state.", "Another structure of this formula, one from OQMD in space group Pmmm too but with its atoms arranged differently, lies 20 meV per atom below the crystal."]}, "run_times": {"this_property": ["Our DFT code, r²SCAN single point with density of states (12 atoms, 252 k-points, 1,768-point k-mesh for the density of states): 58 s on 16 vCPUs (Intel Xeon)."]}}